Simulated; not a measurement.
{"formula": "CaNb2O(P4O13)(P2O7)", "space_group": "C2/m", "property": "relaxed structure and formation energy", "method": {"name": "r²SCAN", "program": "dft", "known_error": "On oxides and halides in our tests, it missed measured formation enthalpies by 0.07 eV per atom and volumes by 1% on average. Its competing phases and elements may have used any of our builds. Put on one zero, their energies agreed within 0.13 meV per atom in nine of ten, but about one magnetic run in fifty ended in another state."}, "notes": ["A learned potential took the relaxation's first steps, and DFT finished it. No distortion of lower symmetry was looked for, except any that an order of spins or orbitals brings, so the crystal may be unstable against one.", "The hull is built from a list of measured and predicted phases of these elements, in the same method. Most of those were relaxed by a learned potential and then loosely by DFT, which in a few left the potential's cell as it was.", "In our tests the cohesive energies of 22 transition metals missed by 0.4 eV per atom on average, and a compound carries its elements' errors in proportion.", "A label such as Nb1 counts that element's sites, in the structure's order.", "The formation energy is relative to fcc Ca, bcc Nb, black P (measured enthalpies usually start from red P or else from white P, which lies higher) and O₂ molecules.", "Our list of phases has no other structure of this formula, so none was compared.", "The gap in r²SCAN is typically 20 to 30% too narrow, by our tests."], "values": {"formation_energy_eV_per_atom": -2.589, "energy_above_hull_meV_per_atom": 0, "cohesive_energy_eV_per_atom": 5.75, "band_gap_eV": 2.98, "gap_is_direct": true, "least_direct_gap_eV": 2.98, "density_g_per_cm3": 2.83, "volume_Å3_per_atom": 14.62, "magnetic_order": "none", "dimensions_of_bonding": 3, "is_polar": false, "nearest_neighbours_Å": {"P–O": 1.47, "Nb–O": 1.72, "Ca–O": 2.28}, "neighbours": {"Ca": "6 O at 2.28 to 2.42 Å [CaO₆ octahedron, angles 79 to 103°]", "Nb1": "6 O (2 at 1.93 and 4 at 1.98 Å) [NbO₆ octahedron, angles 85 to 93°]", "Nb2": "6 O (1 at 1.72 and 5 at 1.99 to 2.20 Å) [NbO₆ octahedron, uneven bonds, angles 81 to 99°]", "P1, P2, P3 and P4": "4 O at 1.47 to 1.60 Å", "O1, O3 and O6": "2 P at 1.58 to 1.60 Å (127 to 143° apart)", "O2, O11 and O12": "1 P at 1.47 Å and 1 Ca at 2.28 to 2.42 Å", "O4": "1 Nb at 1.72 Å and 1 Ca at 2.38 Å", "O5, O8, O9, O10 and O13": "1 P at 1.48 to 1.55 Å and 1 Nb at 1.98 to 2.20 Å (P–O–Nb 138 to 172°)", "O7": "1 P at 1.55 Å and 1 Nb at 1.93 Å (P–O–Nb 176°)"}, "lowest_mixture_of_other_formulas": [{"formula": "Nb5O2(PO4)7", "space_group": "C2/c", "share_of_atoms": 0.56, "formation_energy_eV_per_atom": -2.613}, {"formula": "CaP4O11", "space_group": "P2_1/c", "share_of_atoms": 0.32, "formation_energy_eV_per_atom": -2.48, "structure_is_from": "the Materials Project"}, {"formula": "CaP2O6", "space_group": "Cc", "share_of_atoms": 0.12, "formation_energy_eV_per_atom": -2.721}], "energy_above_that_mixture_meV_per_atom": -6}, "measured": ["Measured at an unlisted temperature: a = 13.264 Å, b = 10.577 Å, c = 12.393 Å and β = 96.09° (Averbuch-Pouchot, Zeitschrift für anorganische und allgemeine Chemie, 1987; COD 1008337). The relaxed volume is 1.5% larger. In the measured cell, the relaxed fractional coordinates put every atom within 0.06 Å of its measured place.", "Measured: volume 14.41 Å³/atom (diffraction)."], "structure": {"cell": {"a": 13.336, "b": 10.656, "c": 12.419, "beta": 96.1}, "sites": [["Ca", "4i", 0.2247, 0, 0.6363], ["Nb", "4g", 0, 0.2449, 0], ["Nb", "4i", 0.2862, 0, 0.3215], ["P", "4i", 0.1402, 0, 0.9091], ["P", "4i", 0.3431, 0, 0.0428], ["P", "8j", 0.0602, 0.2632, 0.6027], ["P", "8j", 0.1101, 0.2399, 0.2674], ["O", "4h", 0, 0.3302, 0.5], ["O", "4i", 0.1265, 0, 0.7897], ["O", "4i", 0.2593, 0, 0.9424], ["O", "4i", 0.2774, 0, 0.4589], ["O", "4i", 0.2971, 0, 0.1459], ["O", "8j", 0.0237, 0.1946, 0.3381], ["O", "8j", 0.0571, 0.2394, 0.1498], ["O", "8j", 0.0946, 0.3817, 0.9726], ["O", "8j", 0.0987, 0.116, 0.9647], ["O", "8j", 0.1018, 0.3692, 0.6756], ["O", "8j", 0.1308, 0.1688, 0.5689], ["O", "8j", 0.1506, 0.3639, 0.3005], ["O", "8j", 0.1845, 0.1317, 0.2778]], "relaxed_in": "r²SCAN", "before_relaxation": {"source": "a measured one from the Crystallography Open Database", "space_group": "C2/m", "cell": {"a": 13.264, "b": 10.577, "c": 12.393, "beta": 96.09}, "sites": [["Ca", "4i", 0.2248, 0, 0.6384], ["Nb", "4g", 0, 0.2452, 0], ["Nb", "4i", 0.2855, 0, 0.3203], ["P", "4i", 0.1399, 0, 0.91], ["P", "4i", 0.3428, 0, 0.0432], ["P", "8j", 0.0595, 0.2628, 0.6026], ["P", "8j", 0.1104, 0.2399, 0.266], ["O", "4h", 0, 0.331, 0.5], ["O", "4i", 0.1261, 0, 0.792], ["O", "4i", 0.2585, 0, 0.9457], ["O", "4i", 0.275, 0, 0.456], ["O", "4i", 0.2984, 0, 0.1452], ["O", "8j", 0.0235, 0.1942, 0.3377], ["O", "8j", 0.0559, 0.2395, 0.1486], ["O", "8j", 0.0938, 0.3821, 0.9729], ["O", "8j", 0.0986, 0.1147, 0.9649], ["O", "8j", 0.1026, 0.3679, 0.6743], ["O", "8j", 0.13, 0.1695, 0.5696], ["O", "8j", 0.1505, 0.3622, 0.2987], ["O", "8j", 0.1835, 0.1304, 0.2738]]}}, "notes_on_the_results": {"notes": ["Through its 6 O, Ca shares corners with 1 Nb and 5 P. Through its 6 O, Nb1 shares corners with 6 P. Through its 6 O, Nb2 shares corners with 1 Ca and 5 P. Through their 4 O, P1 and P4 each share corners with 1 Ca, 2 Nb and 1 P (P–O–P 135 to 143°). Through its 4 O, P2 shares corners with 3 Nb and 1 P (P–O–P 143°). Through its 4 O, P3 shares corners with 1 Ca, 1 Nb and 2 P (P–O–P 127 to 135°).", "The relaxed crystal is itself among the listed phases, one from the Materials Project, and the Materials Project or the COD lists a sample in its space group.", "No moments survive from a start with parallel spins.", "The band gap is direct, at the zone-boundary point k = (0, 0, 0.5). Here k is in the reciprocal axes of the conventional cell."]}, "run_times": {"relaxation_and_ground_state": ["The learned potential PET-MAD, first guess at the structure, which DFT may not use (60 atoms): 24 s on 4 vCPUs (AMD EPYC).", "r²SCAN single point, 2 runs (60 atoms): 23 s (16 k-points, spin-polarised) and 26 s (48 k-points) on 16 vCPUs (AMD EPYC).", "r²SCAN relaxation (60 atoms, 16 k-points, 7 steps): 27 s on 16 vCPUs (AMD EPYC).", "r²SCAN single point with band energies, 2 runs (60 atoms, 16 k-points): 20 s (bands at 11 k-points) and 35 s (bands at 43 k-points) on 16 vCPUs (AMD EPYC).", "Together these used 37 vCPU-minutes."]}}